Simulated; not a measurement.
{"formula": "Zr2TiNi3PdAs4", "space_group": "Pm", "property": "plasma frequency and Fermi velocity", "method": {"name": "r²SCAN", "program": "The DFT code and BoltzTraP2 26.3.1", "known_error": "In our tests on 28 metals, its plasma frequencies missed the measured ones by 13% in the median and were mostly too high, most of all in the magnets Fe and FeSn, at 1.7 and 2.6 times the measured."}, "notes": ["BoltzTraP2 interpolated the bands from 819 irreducible k-points. The sums over the Fermi surface are at 300 K, without spin–orbit coupling. The plasma frequency is Drude's, unscreened. All electrons are taken to have one mean free path λ, which isn't calculated. Correlations that make electrons heavier are left out."], "caution": "Some of these results are doubtful; see the notes after them.", "structure": {"cell": {"a": 6.372, "b": 3.81, "c": 7.254, "beta": 90.94}, "sites": [["Zr", "1a", 0, 0, 0], ["Zr", "1b", 0.0672, 0.5, 0.617], ["Ti", "1a", 0.5073, 0, 0.1342], ["Ni", "1a", 0.3877, 0, 0.7493], ["Ni", "1a", 0.9125, 0, 0.3647], ["Ni", "1b", 0.1648, 0.5, 0.252], ["Pd", "1b", 0.6792, 0.5, 0.8697], ["As", "1a", 0.3019, 0, 0.4257], ["As", "1a", 0.7627, 0, 0.6621], ["As", "1b", 0.296, 0.5, 0.9427], ["As", "1b", 0.7757, 0.5, 0.2176]], "relaxed_in": "r²SCAN", "starting_structure": "a calculated one from the Open Quantum Materials Database"}, "values": {"plasma_frequency_eV": 0.89, "rms_fermi_velocity_1e5_m_per_s": 1.85, "resistivity_times_mean_free_path_1e-16_ohm_m2": 123, "lowest_plasma_frequency_eV": 0.65, "highest_plasma_frequency_eV": 1.05, "resistivity_times_mean_free_path_along_best_axis_1e-16_ohm_m2": 85.6, "resistivity_times_mean_free_path_along_worst_axis_1e-16_ohm_m2": 211}, "ground_state": {"method": "r²SCAN", "program": "dft", "energy_above_hull_meV_per_atom": 36, "magnetic_order": "none"}, "notes_on_the_results": {"notes": ["The plasma frequency is 1.05 eV along b, 0.93 at 9° from [10−1] and 0.65 at 17° from [101], with a root mean square of 0.89. On their own k-mesh, these sums have 0.14 states per eV and atom at the Fermi level.", "The resistivity times λ is 85.6 × 10⁻¹⁶ Ω m² along b, 125 at 9° from [10−1] and 211 at 17° from [101], with a harmonic mean of 123.", "In this method it has few carriers, whose number rests on a slight overlap of the bands, so these figures are only rough."]}, "run_times": {"this_property": ["r²SCAN single point with band energies, 5 runs (11 atoms, 240 k-points): from 22 s (bands at 124 k-points) to 52 s (bands at 819 k-points) on 16 vCPUs (AMD EPYC), summing to 3.1 min.", "BoltzTraP2, band interpolation and Boltzmann transport, 3 runs (11 atoms): from 3 s (4 bands, 124 irreducible k-points) to 5 s (5 bands, 819 irreducible k-points) on 4 vCPUs (AMD EPYC), summing to 11 s.", "Together these used 50 vCPU-minutes."]}}